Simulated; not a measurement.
{"material": "β-Al₀.₂₅Ga₁.₇₅O₃/β-In₀.₂₅Ga₁.₇₅O₃ on β-Al₀.₂₅Ga₁.₇₅O₃(001)", "family": "junctions of β-Ga₂O₃'s alloys", "design": {"substrate": "beta-Al0.25Ga1.75O3", "face": "001", "first": "beta-Al0.25Ga1.75O3", "second": "beta-In0.25Ga1.75O3"}, "junction": "β-Al₀.₂₅Ga₁.₇₅O₃/β-In₀.₂₅Ga₁.₇₅O₃ on β-Al₀.₂₅Ga₁.₇₅O₃(001)", "structure": "β-gallia", "substrate": "β-Al₀.₂₅Ga₁.₇₅O₃", "face": "(001)", "method": {"program": "dft", "version": "0.2.0 for most permittivities and relaxations of superlattices", "settings": "PAW at 520 eV. Each layer is relaxed in r²SCAN as a strained bulk crystal. Its band edges are those of a dielectric-dependent hybrid, which is PBE0 with its share of exact exchange set once to the inverse of the layer's electronic permittivity in r²SCAN. r²SCAN adds the shifts from a finer k-mesh and from spin–orbit coupling. The potentials at the atoms of an r²SCAN superlattice line up the two layers, whose middles are held while the interfaces relax, and the barriers are the mean of its two interfaces'."}, "check_against_measurements": {"summary": "The barrier for electrons was compared with 10 measured junctions of β-(Al,Ga)₂O₃ on β-Ga₂O₃ (Bhuiyan et al., 2020, 2021 and 2023; Wakabayashi et al., 2018), each a valence offset from photoemission plus measured gaps, with up to 52% Al, which was rounded to eighths. Its mean error was 0.07 eV in a value and 0.12 eV in a change between two junctions, but nine of the ten come from one laboratory and are uncertain by 0.15 to 0.2 eV, and four are on (100), which isn't offered here since its calculated value depends by up to 0.2 eV on where the alloy's cell is cut. The barrier for holes, on which the type of alignment rests, failed its check, and the face's effect, alloys with In or more Al, other substrates and the gaps are unchecked.", "properties": {"barrier for electrons": {"bar": "met", "least_change_taken_as_resolved": "0.2 eV"}}, "failed": {"barrier for holes": "an error in a change of 0.133 eV, against a bar of 0.06 and 0.125 for predicting no change"}}, "warnings": "An alloy is one small ordered cell, the interfaces are undoped, and the atoms don't vibrate. Whether a layer could be grown, or would relax its strain, separate or take another structure, is untested.", "definitions": "The barrier for electrons is the second layer's conduction edge less the first's, and that for holes is the first's valence edge less the second's. Of the four methods, the last is the result, and the only one that the check against measurements speaks of. The substrate only sets the lattice in the plane. Strain is positive under tension, against a lattice that in an alloy is interpolated linearly between calculated ones.", "barriers_from_the_first_layer_into_the_second_eV": {"r²SCAN": {"electrons": -0.35, "holes": 0.064}, "HSE06": {"electrons": -0.354, "holes": 0.066}, "dielectric-dependent hybrid": {"electrons": -0.395, "holes": -0.003}, "that hybrid with spin–orbit coupling": {"electrons": -0.395, "holes": -0.004}}, "calculated_alignment": "between straddling and staggered, as one barrier is under 0.1 eV", "layers": [{"material": "β-Al₀.₂₅Ga₁.₇₅O₃", "is_an_ordered_model_of_an_alloy": true, "strains_along_the_cell_vectors_in_the_plane_percent": [0.0, 0.0], "principal_strains_in_the_plane_percent": [0.0, 0.0], "strain_along_the_growth_percent": -0.02, "mean_bonds_A": {"Al–O": 1.944, "Ga–O": 1.994, "Ga–O in tetrahedra": 1.844}, "electronic_permittivity_r2scan": 3.66, "share_of_exact_exchange": 0.273, "orbitals_of_the_edges_r2scan": {"valence": {"O 2p": 0.985, "Ga 4p": 0.006, "Ga 3d": 0.006}, "conduction": {"O 2s": 0.314, "O 2p": 0.026, "Al 3s": 0.04, "Ga 4s": 0.607, "Ga 4p": 0.013}}, "gap_eV": {"r²SCAN": 3.199, "HSE06": 4.338, "dielectric-dependent hybrid": 5.296, "that hybrid with spin–orbit coupling": 5.297}, "structure_before_relaxing_A": {"symbols": ["O", "O", "O", "O", "O", "O", "O", "O", "O", "O", "O", "O", "Al", "Ga", "Ga", "Ga", "Ga", "Ga", "Ga", "Ga"], "cell": [[12.198, 0.0, 0.0], [0.0, 3.023, 0.0], [-1.383838, 0.0, 5.617047]], "positions": [[1.860448, 0.0, 0.617875], [7.959448, 1.5115, 0.617875], [5.694562, 0.0, 1.443581], [11.793562, 1.5115, 1.443581], [9.483009, 0.0, 2.45465], [3.384009, 1.5115, 2.45465], [1.331153, 0.0, 3.162398], [7.430153, 1.5115, 3.162398], [5.1196, 0.0, 4.173466], [-0.9794, 1.5115, 4.173466], [8.953714, 0.0, 4.999172], [2.854714, 1.5115, 4.999172], [7.616155, 0.0, 1.763753], [1.517155, 1.5115, 1.763753], [3.198007, 0.0, 3.853294], [9.297007, 1.5115, 3.853294], [10.816493, 0.0, 1.151495], [4.717493, 1.5115, 1.151495], [-0.002331, 0.0, 4.465552], [6.096669, 1.5115, 4.465552]]}, "structure_after_relaxing_A": {"symbols": ["O", "O", "O", "O", "O", "O", "O", "O", "O", "O", "O", "O", "Al", "Ga", "Ga", "Ga", "Ga", "Ga", "Ga", "Ga"], "cell": [[12.198, 0.0, 0.0], [0.0, 3.023, 0.0], [-1.392654, 0.0, 5.615972]], "positions": [[1.8468, -0.0, 0.60522], [7.918745, 1.5115, 0.66678], [5.764301, 0.0, 1.457642], [11.782381, 1.5115, 1.432715], [9.418602, -0.0, 2.414952], [3.397301, 1.5115, 2.453494], [1.335237, 0.0, 3.164698], [7.413583, 1.5115, 3.123184], [5.131485, 0.0, 4.188862], [-1.013173, 1.5115, 4.158635], [8.913346, -0.0, 4.986986], [2.871451, 1.5115, 5.023259], [7.596848, -0.0, 1.773062], [1.50402, 1.5115, 1.763857], [3.229262, 0.0, 3.862202], [9.281853, 1.5115, 3.82525], [10.782343, -0.0, 1.141464], [4.758623, 1.5115, 1.17413], [-0.010473, -0.0, 4.452689], [6.130927, 1.5115, 4.490641]]}}, {"material": "β-In₀.₂₅Ga₁.₇₅O₃", "is_an_ordered_model_of_an_alloy": true, "strains_along_the_cell_vectors_in_the_plane_percent": [-1.91, -2.04], "principal_strains_in_the_plane_percent": [-2.04, -1.91], "strain_along_the_growth_percent": 1.53, "mean_bonds_A": {"In–O": 2.129, "Ga–O": 1.994, "Ga–O in tetrahedra": 1.839}, "electronic_permittivity_r2scan": 3.8, "share_of_exact_exchange": 0.263, "orbitals_of_the_edges_r2scan": {"valence": {"O 2p": 0.98, "Ga 4p": 0.006, "Ga 3d": 0.006}, "conduction": {"O 2s": 0.313, "O 2p": 0.015, "In 5s": 0.11, "Ga 4s": 0.543, "Ga 4p": 0.017}}, "gap_eV": {"r²SCAN": 2.913, "HSE06": 4.05, "dielectric-dependent hybrid": 4.898, "that hybrid with spin–orbit coupling": 4.898}, "structure_before_relaxing_A": {"symbols": ["O", "O", "O", "O", "O", "O", "O", "O", "O", "O", "O", "O", "In", "Ga", "Ga", "Ga", "Ga", "Ga", "Ga", "Ga"], "cell": [[12.198, 0.0, 0.0], [0.0, 3.023, 0.0], [-1.366996, 0.0, 5.772]], "positions": [[1.8623, 0.0, 0.63492], [7.9613, 1.5115, 0.63492], [5.69889, 0.0, 1.483404], [11.79789, 1.5115, 1.483404], [9.490369, 0.0, 2.522364], [3.391369, 1.5115, 2.522364], [1.340635, 0.0, 3.249636], [7.439635, 1.5115, 3.249636], [5.132114, 0.0, 4.288596], [-0.966886, 1.5115, 4.288596], [8.968704, 0.0, 5.13708], [2.869704, 1.5115, 5.13708], [7.621443, 0.0, 1.812408], [1.522443, 1.5115, 1.812408], [3.209561, 0.0, 3.959592], [9.308561, 1.5115, 3.959592], [10.819946, 0.0, 1.18326], [4.720946, 1.5115, 1.18326], [0.011058, 0.0, 4.58874], [6.110058, 1.5115, 4.58874]]}, "structure_after_relaxing_A": {"symbols": ["O", "O", "O", "O", "O", "O", "O", "O", "O", "O", "O", "O", "In", "Ga", "Ga", "Ga", "Ga", "Ga", "Ga", "Ga"], "cell": [[12.198, 0.0, 0.0], [0.0, 3.023, 0.0], [-1.349658, 0.0, 5.790435]], "positions": [[1.92214, 0.0, 0.662073], [8.059939, 1.5115, 0.503617], [5.522892, -0.0, 1.363412], [11.827659, 1.5115, 1.484424], [9.619721, 0.0, 2.627606], [3.359838, 1.5115, 2.525135], [1.327083, 0.0, 3.239758], [7.484271, 1.5115, 3.388248], [5.104182, 0.0, 4.259282], [-0.878411, 1.5115, 4.378108], [9.078502, 0.0, 5.204921], [2.803703, 1.5115, 5.072175], [7.573809, -0.0, 1.849925], [1.492589, 1.5115, 1.844461], [3.203889, 0.0, 3.908126], [9.423245, 1.5115, 4.047249], [10.834209, -0.0, 1.209082], [4.528437, 1.5115, 1.075986], [0.108168, 0.0, 4.662767], [6.087552, 1.5115, 4.597995]]}}], "superlattice": {"thicknesses_A": {"β-Al₀.₂₅Ga₁.₇₅O₃": 14.0, "β-In₀.₂₅Ga₁.₇₅O₃": 14.5}, "atoms_held": [1, 4, 7, 10, 13, 16, 19, 21, 23, 25, 26, 28, 31, 34, 37, 39, 41, 44, 46, 48, 51, 53, 54, 56, 58, 60, 63, 66, 69, 72, 75, 78, 80, 82, 85, 88, 91, 93, 95, 98], "structure_before_relaxing_A": {"symbols": ["O", "O", "O", "O", "O", "O", "O", "O", "O", "O", "O", "O", "O", "O", "O", "O", "O", "O", "O", "O", "O", "O", "O", "O", "O", "O", "O", "O", "O", "O", "Al", "Al", "Al", "Ga", "Ga", "Ga", "Ga", "Ga", "Ga", "Ga", "Ga", "Ga", "Ga", "Ga", "Ga", "Ga", "Ga", "Ga", "Ga", "Ga", "O", "O", "O", "O", "O", "O", "O", "O", "O", "O", "O", "O", "O", "O", "O", "O", "O", "O", "O", "O", "O", "O", "O", "O", "O", "O", "O", "O", "O", "O", "In", "In", "Ga", "Ga", "Ga", "Ga", "Ga", "Ga", "Ga", "Ga", "Ga", "Ga", "Ga", "Ga", "Ga", "Ga", "Ga", "Ga", "Ga", "Ga"], "cell": [[12.198, 0.0, 0.0], [0.0, 3.023, 0.0], [5.34222, 0.0, 28.516018]], "positions": [[1.8468, 0.0, 0.60522], [12.652146, 0.0, 6.221192], [11.259492, 0.0, 11.837164], [7.918745, 1.5115, 0.66678], [6.526091, 1.5115, 6.282752], [5.133437, 1.5115, 11.898724], [5.764301, 0.0, 1.457642], [4.371647, 0.0, 7.073614], [2.978993, 0.0, 12.689586], [11.782381, 1.5115, 1.432715], [10.389727, 1.5115, 7.048687], [8.997073, 1.5115, 12.664659], [9.418602, 0.0, 2.414952], [8.025948, 0.0, 8.030924], [6.633294, 0.0, 13.646896], [3.397301, 1.5115, 2.453494], [2.004647, 1.5115, 8.069466], [12.809993, 1.5115, 13.685438], [1.335237, 0.0, 3.164698], [12.140583, 0.0, 8.78067], [7.413583, 1.5115, 3.123184], [6.020929, 1.5115, 8.739156], [5.131485, 0.0, 4.188862], [3.738831, 0.0, 9.804834], [11.184827, 1.5115, 4.158635], [9.792173, 1.5115, 9.774607], [8.913346, 0.0, 4.986986], [7.520692, 0.0, 10.602958], [2.871451, 1.5115, 5.023259], [13.676797, 1.5115, 10.639231], [7.596848, 0.0, 1.773062], [6.204194, 0.0, 7.389034], [4.81154, 0.0, 13.005006], [1.50402, 1.5115, 1.763857], [12.309366, 1.5115, 7.379829], [10.916712, 1.5115, 12.995801], [3.229262, 0.0, 3.862202], [1.836608, 0.0, 9.478174], [9.281853, 1.5115, 3.82525], [7.889199, 1.5115, 9.441222], [10.782343, 0.0, 1.141464], [9.389689, 0.0, 6.757436], [7.997035, 0.0, 12.373408], [4.758623, 1.5115, 1.17413], [3.365969, 1.5115, 6.790102], [14.171315, 1.5115, 12.406074], [12.187527, 0.0, 4.452689], [10.794873, 0.0, 10.068661], [6.130927, 1.5115, 4.490641], [4.738273, 1.5115, 10.106613], [9.963676, 0.0, 17.59722], [8.614018, 0.0, 23.387655], [3.903475, 1.5115, 17.438764], [14.751817, 1.5115, 23.229199], [13.564428, 0.0, 18.29856], [12.21477, 0.0, 24.088994], [7.671195, 1.5115, 18.419572], [6.321537, 1.5115, 24.210006], [5.463257, 0.0, 19.562754], [16.311599, 0.0, 25.353188], [11.401374, 1.5115, 19.460282], [10.051716, 1.5115, 25.250718], [10.718277, 0.0, 14.38447], [9.368619, 0.0, 20.174905], [8.018961, 0.0, 25.96534], [4.677465, 1.5115, 14.53296], [15.525807, 1.5115, 20.323395], [14.176149, 1.5115, 26.11383], [14.495376, 0.0, 15.403994], [13.145718, 0.0, 21.19443], [11.79606, 0.0, 26.984864], [8.512783, 1.5115, 15.52282], [7.163125, 1.5115, 21.313256], [5.813467, 1.5115, 27.103691], [6.271696, 0.0, 16.349634], [4.922038, 0.0, 22.140068], [15.77038, 0.0, 27.930504], [12.194897, 1.5115, 16.216887], [10.845239, 1.5115, 22.007322], [9.495581, 1.5115, 27.797757], [15.615345, 0.0, 18.785072], [14.265687, 0.0, 24.575508], [9.534125, 1.5115, 18.779608], [8.184467, 1.5115, 24.570044], [12.595083, 0.0, 15.052838], [11.245425, 0.0, 20.843274], [9.895767, 0.0, 26.633708], [6.616439, 1.5115, 15.191962], [5.266781, 1.5115, 20.982396], [16.115123, 1.5115, 26.772832], [6.677745, 0.0, 18.14423], [5.328087, 0.0, 23.934665], [12.569973, 1.5115, 18.011134], [11.220315, 1.5115, 23.801569], [9.499362, 0.0, 15.80748], [8.149704, 0.0, 21.597914], [6.800046, 0.0, 27.388349], [3.280746, 1.5115, 15.742707], [14.129088, 1.5115, 21.533142], [12.77943, 1.5115, 27.323578]]}, "structure_after_relaxing_A": {"symbols": ["O", "O", "O", "O", "O", "O", "O", "O", "O", "O", "O", "O", "O", "O", "O", "O", "O", "O", "O", "O", "O", "O", "O", "O", "O", "O", "O", "O", "O", "O", "Al", "Al", "Al", "Ga", "Ga", "Ga", "Ga", "Ga", "Ga", "Ga", "Ga", "Ga", "Ga", "Ga", "Ga", "Ga", "Ga", "Ga", "Ga", "Ga", "O", "O", "O", "O", "O", "O", "O", "O", "O", "O", "O", "O", "O", "O", "O", "O", "O", "O", "O", "O", "O", "O", "O", "O", "O", "O", "O", "O", "O", "O", "In", "In", "Ga", "Ga", "Ga", "Ga", "Ga", "Ga", "Ga", "Ga", "Ga", "Ga", "Ga", "Ga", "Ga", "Ga", "Ga", "Ga", "Ga", "Ga"], "cell": [[12.198, 0.0, 0.0], [0.0, 3.023, 0.0], [5.34222, 0.0, 28.516018]], "positions": [[1.878151, -0.0, 0.600609], [12.652146, 0.0, 6.221192], [11.248157, 0.0, 11.848933], [7.88894, 1.5115, 0.663352], [6.526091, 1.5115, 6.282752], [5.155783, 1.5115, 11.919829], [5.745708, -0.0, 1.415195], [4.371647, 0.0, 7.073614], [3.000508, 0.0, 12.721327], [11.797347, 1.5115, 1.447948], [10.389727, 1.5115, 7.048687], [8.984465, 1.5115, 12.679771], [9.413121, -0.0, 2.404473], [8.025948, 0.0, 8.030924], [6.658516, 0.0, 13.711209], [3.404165, 1.5115, 2.443973], [2.004647, 1.5115, 8.069466], [12.815748, 1.5115, 13.685925], [1.340061, 0.0, 3.165103], [12.140583, 0.0, 8.78067], [7.406805, 1.5115, 3.116417], [6.020929, 1.5115, 8.739156], [5.135288, -0.0, 4.180439], [3.738831, 0.0, 9.804834], [11.182655, 1.5115, 4.158111], [9.792173, 1.5115, 9.774607], [8.913346, 0.0, 4.986986], [7.522318, 0.0, 10.612393], [2.871451, 1.5115, 5.023259], [13.689826, 1.5115, 10.64813], [7.578711, 0.0, 1.774828], [6.204194, 0.0, 7.389034], [4.846199, 0.0, 13.044863], [1.515827, 1.5115, 1.758849], [12.309366, 1.5115, 7.379829], [10.896124, 1.5115, 13.013357], [3.231886, -0.0, 3.858743], [1.836608, 0.0, 9.478174], [9.281263, 1.5115, 3.821777], [7.889199, 1.5115, 9.441222], [10.799609, 0.0, 1.14827], [9.389689, 0.0, 6.757436], [7.987674, 0.0, 12.394753], [4.732659, 1.5115, 1.126299], [3.365969, 1.5115, 6.790102], [14.188325, 1.5115, 12.415447], [12.187527, 0.0, 4.452689], [10.793586, 0.0, 10.078127], [6.130927, 1.5115, 4.490641], [4.74355, 1.5115, 10.122981], [9.937778, -0.0, 17.583622], [8.614018, 0.0, 23.387655], [3.925979, 1.5115, 17.429573], [14.751817, 1.5115, 23.229199], [13.564428, 0.0, 18.29856], [12.209342, -0.0, 24.077755], [7.671195, 1.5115, 18.419572], [6.329253, 1.5115, 24.225243], [5.463257, 0.0, 19.562754], [16.294602, -0.0, 25.331796], [11.401374, 1.5115, 19.460282], [10.063892, 1.5115, 25.266986], [10.736785, 0.0, 14.405826], [9.368619, 0.0, 20.174905], [8.048261, 0.0, 25.989137], [4.664615, 1.5115, 14.392403], [15.525807, 1.5115, 20.323395], [14.16074, 1.5115, 26.129042], [14.518561, 0.0, 15.456954], [13.145718, 0.0, 21.19443], [11.847188, 0.0, 26.994367], [8.467277, 1.5115, 15.481748], [7.163125, 1.5115, 21.313256], [5.776506, 1.5115, 27.066149], [6.237786, -0.0, 16.326833], [4.922038, 0.0, 22.140068], [15.709925, -0.0, 27.888593], [12.196255, 1.5115, 16.227093], [10.845239, 1.5115, 22.007322], [9.604806, 1.5115, 27.8585], [15.615345, 0.0, 18.785072], [14.242589, 0.0, 24.578249], [9.534125, 1.5115, 18.779608], [8.203462, 1.5115, 24.576692], [12.623985, 0.0, 15.081499], [11.245425, 0.0, 20.843274], [9.938326, 0.0, 26.671374], [6.550015, 1.5115, 15.152705], [5.266781, 1.5115, 20.982396], [16.085183, 1.5115, 26.732474], [6.669882, -0.0, 18.128868], [5.328087, 0.0, 23.934665], [12.577569, 1.5115, 18.014453], [11.220315, 1.5115, 23.801569], [9.466867, -0.0, 15.793886], [8.149704, 0.0, 21.597914], [6.766305, -0.0, 27.338806], [3.339745, 1.5115, 15.704823], [14.129088, 1.5115, 21.533142], [12.805984, 1.5115, 27.405989]]}}, "run_times": ["r²SCAN relaxation of a strained layer in the DFT code, 2 runs (20 atoms): 27 to 52 s each on 16 vCPUs (AMD EPYC).", "r²SCAN bands and permittivity of a strained layer in the DFT code, 2 runs (20 atoms): 87 to 164 s each on 16 vCPUs (AMD EPYC, Intel Xeon).", "r²SCAN, HSE06, dielectric-dependent hybrid and spin–orbit levels of a strained layer in the DFT code, 2 runs (20 atoms): 97 to 177 s each on 16 vCPUs (AMD EPYC, Intel Xeon).", "r²SCAN relaxation of the superlattice (100 atoms): 123 s on 16 vCPUs (AMD EPYC)."]}